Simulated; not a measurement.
{"reaction": "Co(dmap)3 → Co(dmap)2 + dmap", "what": "Loss of dmap from tris(1-dimethylamino-2-propoxo)cobalt as a radical, in the gas", "ligands": {"dmap": "1-dimethylamino-2-propoxo"}, "about": "Each species is calculated as one uncharged molecule in vacuum, in its lowest form found, whatever its form in a real solid, liquid or vapour. Molecules are chosen to fill series, and some have never been made.", "series": ["Loss of dmap from M(dmap)3 as a radical, in the gas", "Loss of X from CoX3 as a radical, in the gas"], "method": {"program": "The DFT code, in Gaussian basis sets, with all electrons and scalar relativity (X2C).", "structures": "Shapes, conformers and spins were searched with the learned potential OrbMol-v2. The lowest few of each spin were then relaxed in PBE0-D3(BJ), which also gave the harmonic vibrations. That used x2c-TZVPPall on C and H, and the energies' basis on other atoms.", "energies": "Single points on those structures, each with a search for lower electronic states, in x2c-TZVPPall (quadruple zeta from K on) with added diffuse functions, and with no counterpoise correction. Open shells are unrestricted, and so is a singlet where that lowers it. Each species has the spin that is lowest in ωB97M-V, which is the main method. ωB97M(2) is a double hybrid. Its second-order term can fail badly for a partly filled d shell, above all in the first row.", "thermal_terms": "An ideal gas at 1 bar, of rigid rotors with PBE0-D3(BJ)'s unscaled harmonic vibrations. The entropy of modes under about 100 cm⁻¹ is damped by Grimme's formula. Only one conformer counts, so entropies and free energies of floppy molecules are rough. All the methods share these terms, and the spin–orbit shift.", "charges_and_bond_orders": "Intrinsic charges and spin populations come from the DFT code's own form of intrinsic atomic orbitals, and bond orders are Wiberg–Mayer indices in similar orbitals.", "spin_orbit_coupling": "Only degenerate radicals' first-order lowering is counted, from their PBE0 orbitals, or for a free atom from the DFT code's built-in PBE atom."}, "check_against_measurements": "This reaction counts as unchecked, as the check had too few cases like it. On 30 measured transition metals' bond enthalpies (nearly all to F, Cl or methyl, and none of them to Zr or Hf), ωB97M-V is off by a mean of 18 kJ/mol (4.8%), and passes the marks that were set beforehand.", "check_of_the_search": "Of 139 random reactions that were searched again, with 2.5 times the effort and other random starts, 0 of 263 species and 2 of 32 saddles came out over 4 kJ/mol lower. The largest fall in a barrier was 41 kJ/mol (13%). The reaction enthalpies moved by a mean of 0.1 kJ/mol (0.04%). That leaves out 1 whose repeat hadn't ended.", "doubts": ["Some of these results are doubtful; see the notes after them."], "products_less_reactants": {"enthalpy_at_298_K_kJ_per_mol": {"ωB97M-V": 156.3, "PBE0-D3(BJ)": 149.5, "r²SCAN-D4": 156.9, "ωB97M(2)": 163.2}, "agreement": "The 4 values agree on its sign. They span 14 kJ/mol, or 9% of ωB97M-V's.", "its_parts_kJ_per_mol": {"ωB97M-V electronic energy": 167.1, "spin–orbit shift": 0.0, "PBE0-D3(BJ) zero-point energy": -12.0, "heating to 298 K": 1.1}, "PBE0-D3(BJ)_entropy_at_298_K_J_per_mol_K": 214, "ωB97M-V_Gibbs_energy_at_1_bar_kJ_per_mol": {"298 K": 92, "500 K": 47, "700 K": 2}, "D3(BJ)_dispersion's_part_of_PBE0's_value_kJ_per_mol": 37.6}, "the_broken_bond_in_PBE0-D3(BJ)": {"ligand": "dmap", "binds": "by 1 of its 2 possible donor atoms", "distances_Å": {"Co–O": 1.917, "Co–N": 4.474}, "sum_of_those_bonds'_orders": 0.46, "relaxed_force_constant_N_per_m": 169, "ligand's_intrinsic_charge_e": -0.67, "ligand's_Bader_charge_e": -0.68, "electronic_energy_to_part_the_unrelaxed_fragments_kJ_per_mol": 221, "their_relaxation_afterwards_kJ_per_mol": {"the rest": -36, "the ligand": -25}}, "repeat_with_ωB97M-V's_structures": {"reaction": {"enthalpy_at_298_K_kJ_per_mol": {"ωB97M-V": 156.0, "PBE0-D3(BJ)": 149.5, "r²SCAN-D4": 157.5, "ωB97M(2)": 163.6}, "change_from_the_first_kJ_per_mol": {"ωB97M-V electronic energy": -0.2, "zero-point energy": -0.3}}}, "ceilings_on_the_rate": {"method": "A rough ceiling, as no path was searched: the equilibrium constant, times the rate at which the two products would rejoin if every collision of hard spheres 5 Å across did so, and at most kT/h. A barrier to rejoining, a change of spin or the need to line up makes the real rate lower, perhaps by powers of ten. It's the forward rate alone, in the high-pressure limit, so a small molecule at a reactor's pressure can be far slower, and a surface far faster. The rates aren't checked against measurements, and an error of 10 kJ/mol changes one 8-fold at 300 °C. The methods share their entropies, whose error can be tenfold too, and isn't in the spread.", "200 °C": {"log10_of_the_rate_per_s": {"ωB97M-V": 3.8, "PBE0-D3(BJ)": 4.5, "r²SCAN-D4": 3.7, "ωB97M(2)": 3.0}, "spread_across_methods_in_powers_of_ten": 1.5, "in_ωB97M-V": {"set_by": "the products' parting", "ΔH_kJ_per_mol": 155, "log10_of_the_prefactor_of_exp(−ΔH/RT)_per_s": 20.9}}, "300 °C": {"log10_of_the_rate_per_s": {"ωB97M-V": 6.8, "PBE0-D3(BJ)": 7.4, "r²SCAN-D4": 6.7, "ωB97M(2)": 6.2}, "spread_across_methods_in_powers_of_ten": 1.2, "in_ωB97M-V": {"set_by": "the products' parting", "ΔH_kJ_per_mol": 154, "log10_of_the_prefactor_of_exp(−ΔH/RT)_per_s": 20.8}}, "400 °C": {"log10_of_the_rate_per_s": {"ωB97M-V": 8.9, "PBE0-D3(BJ)": 9.4, "r²SCAN-D4": 8.9, "ωB97M(2)": 8.4}, "spread_across_methods_in_powers_of_ten": 1.1, "in_ωB97M-V": {"set_by": "the products' parting", "ΔH_kJ_per_mol": 152, "log10_of_the_prefactor_of_exp(−ΔH/RT)_per_s": 20.7}}}, "species": [{"species": "Co(dmap)3", "name": "tris(1-dimethylamino-2-propoxo)cobalt", "formula": "C15H36CoN3O3", "spin": "triplet", "⟨S²⟩_in_ωB97M-V": 2.024, "spins_tried": ["singlet", "triplet", "quintet"], "electronic_energies_of_other_low_spins_over_this_one_kJ_per_mol": {"quintet": {"ωB97M-V": 4.3, "PBE0-D3(BJ)": -10.3, "r²SCAN-D4": 4.6, "ωB97M(2)": 41.9}, "broken-symmetry singlet (a mixture of spins, with ⟨S²⟩ = 0.75 in ωB97M-V)": {"ωB97M-V": 26.5, "PBE0-D3(BJ)": 28.4, "r²SCAN-D4": 10.2, "ωB97M(2)": 14.6}}, "starts_relaxed": {"by the learned potential": 118, "by DFT, until clearly higher": 8}, "in_PBE0-D3(BJ)": {"bonds_to_the_centre": [{"ligand": "dmap", "count": 2, "binds": "by 2 of its 2 possible donor atoms", "distances_Å": {"Co–O": 1.828, "Co–N": 1.984}, "sum_of_those_bonds'_orders": 0.92, "ligand's_intrinsic_charge_e": -0.35}, {"ligand": "dmap", "count": 1, "binds": "by 1 of its 2 possible donor atoms", "distances_Å": {"Co–O": 1.917, "Co–N": 4.474}, "sum_of_those_bonds'_orders": 0.46, "relaxed_force_constant_N_per_m": 169, "ligand's_intrinsic_charge_e": -0.67}], "angles_degrees": {"N–Co–N": [167], "N–Co–O": [86, 90, 91, 103], "O–Co–O": [104, 109, 146]}, "centre's_charge_e": {"intrinsic": 1.37, "Bader": 1.47}, "centre's_intrinsic_spin_population": 1.69, "dipole_moment_D": 2.6, "highest_filled_level_eV": -5.52, "orbital_gap_eV": 3.8, "zero_point_energy_kJ_per_mol": 1365.9, "entropy_at_298_K_J_per_mol_K": 720, "strongest_harmonic_infrared_bands_[cm⁻¹,km/mol]": [[1126, 170], [1169, 171], [1185, 128], [2933, 406], [3031, 297]], "atoms_Å": "Co 0.000 0.000 0.000; O -1.273 0.293 -1.279; C -2.581 0.452 -0.817; C -3.557 -0.350 -1.656; C -2.626 0.023 0.640; N -1.404 0.512 1.304; C -1.240 -0.097 2.622; C -1.399 1.971 1.435; H -2.874 1.514 -0.890; H -3.316 -1.413 -1.599; H -3.492 -0.039 -2.699; H -4.586 -0.204 -1.317; H -2.584 -1.066 0.693; H -3.519 0.381 1.168; H -1.221 -1.176 2.501; H -0.291 0.232 3.041; H -2.063 0.205 3.280; H -2.233 2.297 2.066; H -1.489 2.435 0.455; H -0.454 2.272 1.882; O 1.283 0.745 1.059; C 2.574 0.786 0.532; C 3.601 0.435 1.592; C 2.648 -0.176 -0.643; N 1.389 -0.082 -1.405; C 1.330 1.182 -2.151; C 1.229 -1.194 -2.343; H 2.797 1.806 0.174; H 3.421 -0.573 1.969; H 3.522 1.132 2.427; H 4.618 0.487 1.195; H 2.722 -1.197 -0.267; H 3.505 0.014 -1.301; H 1.430 2.024 -1.467; H 2.141 1.218 -2.886; H 0.366 1.245 -2.648; H 2.039 -1.178 -3.082; H 1.232 -2.146 -1.816; H 0.271 -1.080 -2.846; O -0.231 -1.840 0.486; C 0.665 -2.867 0.688; C 1.053 -2.968 2.160; C 0.106 -4.205 0.208; N -0.062 -4.301 -1.232; C -0.038 -5.674 -1.677; C -1.266 -3.644 -1.694; H 1.601 -2.728 0.115; H 1.421 -2.001 2.506; H 0.180 -3.233 2.763; H 1.829 -3.720 2.329; H -0.844 -4.401 0.739; H 0.810 -4.986 0.510; H 0.901 -6.149 -1.389; H -0.868 -6.273 -1.259; H -0.119 -5.710 -2.765; H -2.178 -4.144 -1.319; H -1.298 -3.662 -2.786; H -1.274 -2.613 -1.349"}}, {"species": "Co(dmap)2", "name": "bis(1-dimethylamino-2-propoxo)cobalt", "formula": "C10H24CoN2O2", "spin": "doublet", "⟨S²⟩_in_ωB97M-V": 0.776, "spins_tried": ["doublet", "quartet"], "electronic_energies_of_other_low_spins_over_this_one_kJ_per_mol": {"quartet": {"ωB97M-V": 21.3, "PBE0-D3(BJ)": 11.3, "r²SCAN-D4": 45.6, "ωB97M(2)": 68.4}}, "starts_relaxed": {"by the learned potential": 66, "by DFT, until clearly higher": 3}, "in_PBE0-D3(BJ)": {"bonds_to_the_centre": [{"ligand": "dmap", "count": 2, "binds": "by 2 of its 2 possible donor atoms", "distances_Å": {"Co–O": 1.82, "Co–N": 1.969}, "sum_of_those_bonds'_orders": 0.87, "ligand's_intrinsic_charge_e": -0.47}], "angles_degrees": {"N–Co–N": [179], "N–Co–O": [88, 92], "O–Co–O": [174]}, "centre's_charge_e": {"intrinsic": 0.93, "Bader": 1.05}, "centre's_intrinsic_spin_population": 0.96, "dipole_moment_D": 0.18, "highest_filled_level_eV": -5.16, "orbital_gap_eV": 4.95, "zero_point_energy_kJ_per_mol": 912.4, "entropy_at_298_K_J_per_mol_K": 550, "strongest_harmonic_infrared_bands_[cm⁻¹,km/mol]": [[693, 131], [1176, 168], [2910, 163], [3008, 120], [3016, 267]], "atoms_Å": "Co 0.000 0.000 0.000; O -1.418 -0.159 -1.130; C -1.215 0.362 -2.401; C -2.511 0.879 -2.997; C -0.181 1.471 -2.299; N 0.910 1.024 -1.414; C 1.819 0.108 -2.108; C 1.675 2.162 -0.905; H -0.827 -0.420 -3.080; H -2.926 1.665 -2.361; H -2.365 1.279 -4.004; H -3.239 0.069 -3.051; H -0.651 2.332 -1.817; H 0.216 1.790 -3.272; H 2.324 0.620 -2.937; H 1.261 -0.740 -2.501; H 2.557 -0.254 -1.395; H 1.003 2.846 -0.388; H 2.412 1.796 -0.193; H 2.168 2.695 -1.727; O 1.480 0.009 1.060; C 1.373 -0.745 2.221; C 2.209 -0.152 3.340; C -0.095 -0.808 2.610; N -0.899 -1.053 1.399; C -2.294 -0.668 1.607; C -0.844 -2.461 0.999; H 1.736 -1.775 2.046; H 3.255 -0.108 3.034; H 2.142 -0.746 4.255; H 1.875 0.866 3.555; H -0.312 -1.563 3.378; H -0.387 0.172 2.996; H -2.831 -0.785 0.668; H -2.753 -1.285 2.389; H -2.339 0.379 1.904; H -1.384 -2.576 0.061; H 0.191 -2.765 0.850; H -1.297 -3.099 1.769"}}, {"species": "dmap", "name": "1-dimethylamino-2-propoxyl radical", "formula": "C5H12NO", "smiles": "C[C@H]([O])CN(C)C", "spin": "doublet", "⟨S²⟩_in_ωB97M-V": 0.758}], "notes_on_the_results": {"doubts": ["The methods disagree on the spin of Co(dmap)3: the quintet is lower in PBE0-D3(BJ). Every value is for the triplet."]}, "run_times": ["search over shapes, conformers and spins, with the learned potential OrbMol-v2, 3 runs (19 to 58 atoms): 47 to 1,704 s each on 4 vCPUs (AMD EPYC).", "PBE0-D3(BJ) relaxations and vibrations, in the DFT code (58 atoms): 5,389 s on 32 vCPUs (AMD EPYC).", "single points in four functionals, with PBE0's charges and bond orders, in the DFT code, 4 runs (58 atoms): 508 to 874 s each on 32 vCPUs (AMD EPYC).", "PBE0-D3(BJ) relaxations and vibrations, in the DFT code (39 atoms): 1,904 s on 16 vCPUs (AMD EPYC).", "single points in four functionals, with PBE0's charges and bond orders, in the DFT code, 3 runs (39 atoms): 421 to 893 s each on 16 vCPUs (AMD EPYC, Intel Xeon).", "PBE0-D3(BJ) relaxations and vibrations, in the DFT code (19 atoms): 68 s on 8 vCPUs (AMD EPYC).", "single points in four functionals, with PBE0's charges and bond orders, in the DFT code, 2 runs (19 atoms): 81 to 130 s each on 8 vCPUs (AMD EPYC, Intel Xeon).", "PBE0-D3(BJ) single points of the two unrelaxed fragments, in the DFT code (39 atoms): 28 s on 16 vCPUs (AMD EPYC).", "ωB97M-V relaxation and vibrations, in the DFT code, 2 runs (39 to 58 atoms): 1,871 to 6,649 s each on 32 vCPUs (AMD EPYC, Intel Xeon).", "ωB97M-V relaxation and vibrations, in the DFT code (19 atoms): 139 s on 16 vCPUs (Intel Xeon)."]}